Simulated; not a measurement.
{"formula": "CuFeO2", "space_group": "R-3m", "property": "lattice thermal conductivity", "of": {"temperature_K": 300}, "method": {"name": "the phonons' Boltzmann equation with three-phonon, four-phonon and isotope scattering but none by spins, and wave-like tunnelling between branches, on forces from r²SCAN+U", "program": "The DFT code, phono3py 4.13 and FourPhonon 1.3, with our own scripts for the force constants", "known_error": "In our test of r²SCAN near 300 K on 44 crystals that are bonded in three dimensions, it lay typically 13% above single crystals' measured values and 50% above polycrystals', and one in ten was off by a factor of 2. None of those was a metal or a magnet, or held hydrogen."}, "notes": ["The crystal is taken as perfectly ordered, and any mixing of its elements on one kind of site, as in a solid solution, would usually lower the conductivity, and greatly if their masses differ widely.", "The conductivity is a mean over directions, for the perfect lattice as it is at 0 K, whether or not that survives to this temperature.", "The force constants were fitted to the forces in 40 randomly displaced supercells, with Born charges found by perturbation theory with PBEsol+U, on the crystal as relaxed in that, with a U of 3.5 eV on Fe.", "The strongest bonds set the cubic forces' share, which says little of a loosely held atom.", "The carriers' medians are weighted by the heat that each mode carries, and that of the free path needn't be the product of the other two. These medians follow whichever modes still carry the heat, so more scattering can raise them.", "The carriers' speed along a direction is only its part that way, and the figures that name no direction are of the mean.", "Branches are counted from the lowest at each wavevector.", "The phonons' mesh has 3,969 wavevectors, and a listed mode's share of the heat is that of all its equivalent wavevectors together. The modes nearest Γ also stand for the longer waves that the mesh misses, so their shares, and those of the lowest frequencies, depend on the mesh. The four-phonon rates are sampled at random, so the lifetime and share of a mode that is scattered mostly that way can be far off.", "Tunnelling between branches is in the conductivity, and is left out of the shares of the heat and of the medians.", "The grains' walls are taken to scatter every phonon. The values by axis within one grain have the bulk crystal's tunnelling.", "The heat capacity and the diffusivity too are the vibrations' alone.", "Wavevectors q are in the reciprocal axes of the conventional cell.", "The remaining notes are on the crystal's structure and ground state.", "r²SCAN binds monovalent Cu in oxides too weakly against divalent Cu and the metal, by about 0.1 eV for each Cu atom in our test against measurement. So it makes Cu₂O unstable against CuO and Cu, though the real one is stable.", "In our tests on oxides, the gap in r²SCAN with a U missed measured ones by 0.5 eV on average, and was about as often too wide as too narrow.", "r²SCAN+U can choose the wrong magnetic order, or give one to a crystal that really has none."], "caution": "The crystal's structure or ground state is in some doubt; see the notes after the results.", "values": {"conductivity_W_per_m_K": 23, "conductivity_by_axis_W_per_m_K": {"a": 17, "b": 17, "c": 35}, "isotopically_pure_conductivity_W_per_m_K": 23, "conductivity_in_100_nm_grains_W_per_m_K": 12, "conductivity_by_axis_within_one_100_nm_grain_W_per_m_K": {"a": 8.8, "b": 8.8, "c": 17}, "frequency_below_which_heat_is_carried_in_100_nm_grains_cm-1": {"50%": 123, "90%": 262}, "percent_of_heat_by_the_lowest_three_branches_in_100_nm_grains": 63, "lattice_thermal_diffusivity_mm2_per_s": 8.0, "isochoric_heat_capacity_MJ_per_m3_K": 2.87, "heat_carriers": {"median_free_path_nm": 95, "median_speed_km_per_s": 3.8, "median_lifetime_ps": 24, "percent_of_heat_capacity_that_carries_half_the_heat": 0.91}, "heat_carriers_along_the_best_direction": {"median_speed_km_per_s": 3.7, "median_lifetime_ps": 17, "percent_of_heat_capacity_that_carries_half_the_heat": 0.53}, "heat_carriers_along_the_worst_direction": {"median_speed_km_per_s": 2.5, "median_lifetime_ps": 28, "percent_of_heat_capacity_that_carries_half_the_heat": 0.45}, "frequency_below_which_heat_is_carried_cm-1": {"50%": 65, "90%": 189}, "percent_of_heat_by_frequency_cm-1": {"0 to 50": 29, "50 to 100": 34, "100 to 150": 18, "150 to 200": 10, "200 to 250": 4, "250 to 300": 2, "over 300": 4}, "percent_of_heat_by_branch": {"1": 23, "2": 22, "3": 35, "4": 8, "5": 8, "6": 2, "7 to 12": 2}, "modes_that_carry_the_most_heat": [{"branch": 3, "at": "q = (0, 0, 1/3)", "equivalent_wavevectors": 2, "frequency_cm-1": 59, "speed_km_per_s": 9.1, "lifetime_ps": 110, "percent_of_heat": 3.8}, {"branch": 3, "at": "q = (1/21, 0, 1/3)", "equivalent_wavevectors": 6, "frequency_cm-1": 64, "speed_km_per_s": 8.2, "lifetime_ps": 50, "percent_of_heat": 3.2}, {"branch": 3, "at": "q = (0, 1/21, 1/3)", "equivalent_wavevectors": 6, "frequency_cm-1": 64, "speed_km_per_s": 8.3, "lifetime_ps": 49, "percent_of_heat": 3.2}, {"branch": 3, "at": "q = (1/21, 0, 0)", "equivalent_wavevectors": 6, "frequency_cm-1": 37, "speed_km_per_s": 5.8, "lifetime_ps": 90, "percent_of_heat": 3.0}, {"branch": 1, "at": "q = (1/21, 0, 0)", "equivalent_wavevectors": 6, "frequency_cm-1": 13, "speed_km_per_s": 2.2, "lifetime_ps": 540, "percent_of_heat": 2.6}, {"branch": 2, "at": "q = (1/21, 0, 1/3)", "equivalent_wavevectors": 6, "frequency_cm-1": 34, "speed_km_per_s": 4.1, "lifetime_ps": 150, "percent_of_heat": 2.4}, {"branch": 2, "at": "q = (0, 1/21, 1/3)", "equivalent_wavevectors": 6, "frequency_cm-1": 34, "speed_km_per_s": 4.1, "lifetime_ps": 110, "percent_of_heat": 1.8}, {"branch": 2, "at": "q = (1/21, 1/21, 1/3)", "equivalent_wavevectors": 12, "frequency_cm-1": 47, "speed_km_per_s": 3.8, "lifetime_ps": 75, "percent_of_heat": 1.7}], "heat_capacity_weighted_anharmonic_linewidth_percent_of_frequency": 2.0, "cubic_forces_at_classical_thermal_displacements_percent_of_harmonic": 19, "four_phonon_percent_of_heat_carrying_phonons_scattering": 18, "tunnelling_percent_of_conductivity": 1}, "measured": ["Measured: thermal conductivity 6 W/(m K) (304 K).", "Measured: thermal conductivity 8.6 W/(m K) (301 K)."], "structure": {"cell": {"a": 3.04, "c": 17.134}, "sites": [["Cu", "3a", 0, 0, 0], ["Fe", "3b", 0, 0, 0.5], ["O", "6c", 0, 0, 0.1066]], "relaxed_in": "r²SCAN+U (U = 2.5 eV on Fe)", "starting_structure": "a measured one from the Crystallography Open Database"}, "ground_state": {"method": "r²SCAN+U", "program": "dft", "energy_above_hull_meV_per_atom": 12, "magnetic_order": "antiferromagnetic"}, "notes_on_the_results": {"notes": ["The forces are those of the antiferromagnetic state that was calculated, at 0 K. Its spins then have less symmetry than the crystal, so the fit averages the force constants over their domains, and misses the harmonic forces by 2.8%. Heat that the spins carry is left out, and so is their scattering of phonons. That scattering would lower the lattice's part, above all where the spins are disordered. In our test at 300 K, MnF₂, MnO and MnTe, and NiO and Fe₂O₃ with a U, came out at 0.7 to 1.4 times their measured conductivities, but Cr₂O₃ at 3.4 times.", "The conductivity would be 31% higher without four-phonon scattering, and unchanged in the relaxation-time approximation.", "Our own correction for the longest sound waves, which phono3py's mesh samples poorly, gives 12% of the conductivity.", "By the fitted force constants, the lowest optical mode at Γ is 130 cm⁻¹, moving the atoms mostly perpendicular to c, with 56% of its kinetic energy on Cu and 38% on Fe; and the lowest mode of the waves that double the cell, at q = (0, 0, 3/2), is 50 cm⁻¹, moving the atoms mostly perpendicular to c, with 67% of its kinetic energy on Fe and 33% on O.", "A separate calculation of its harmonic spectrum, by frozen waves, found no imaginary mode at its own wavevectors.", "The remaining notes are on the crystal's structure and ground state.", "In its magnetic order, a distortion strains the crystal by up to 0.2%, which is averaged out in the structure that is given."]}, "run_times": {"this_property": ["Drawing of randomly displaced supercells: 1 s on 4 vCPUs (AMD EPYC).", "r²SCAN+U single point, 44 runs (spin-polarised): from 22 s (48 atoms, 2×2×2 k-mesh) to 4.4 min (80 atoms, 3×3×3 k-mesh) on 16 vCPUs (AMD EPYC), summing to 42 min.", "PBEsol+U single point (16 atoms, 54 k-points, spin-polarised): 32 s on 4 vCPUs (Intel Xeon).", "PBEsol+U single point, 2 runs (16 atoms, spin-polarised): 17 s (288 k-points) and 25 s (240 k-points) on 16 vCPUs.", "PBEsol+U relaxation (16 atoms, 120 k-points, spin-polarised, 6 steps): 22 s on 16 vCPUs (Intel Xeon).", "PBEsol+U single point with band energies, 2 runs (16 atoms, 240 k-points, spin-polarised): 30 s (bands at 205 k-points) and 34 s (bands at 30 k-points) on 16 vCPUs (Intel Xeon).", "PBEsol+U DFPT permittivity and Born charges with their ground state (16 atoms, 240 k-points, spin-polarised): 51 min on 32 vCPUs (Intel Xeon).", "phono3py and FourPhonon, phonon Boltzmann transport with three-phonon scattering and randomly sampled four-phonon processes, after a fit of force constants to given forces (4 atoms, 3,969 three-phonon q-points): 5.7 min on 16 vCPUs (Intel Xeon).", "Together these used 41 vCPU-hours."]}}